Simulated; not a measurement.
{"formula": "Na2AcScTe4", "space_group": "P2/m", "property": "relaxed structure and formation energy", "method": {"name": "r²SCAN+rVV10", "program": "dft", "known_error": "On compounds with a large volume per atom in our tests, it missed measured formation enthalpies by 0.06 eV per atom and volumes by 1.7% on average."}, "notes": ["A learned potential took the relaxation's first steps, and DFT finished it. No distortion of lower symmetry was looked for, except any that an order of spins or orbitals brings, so the crystal may be unstable against one.", "The values with spin–orbit coupling rest on a further run, with no atom moved. All the others leave it out.", "The hull is built from a list of measured and predicted phases of these elements, in the same method. Most of those were relaxed by a learned potential and then loosely by DFT, which in a few left the potential's cell as it was.", "In our tests the cohesive energies of 22 transition metals missed by 0.4 eV per atom on average, and a compound carries its elements' errors in proportion.", "A label such as Na1 counts that element's sites, in the structure's order.", "The formation energy is relative to bcc Na, hcp Sc (ferromagnetic in r²SCAN+rVV10, unlike the real metal; the moments lower that metal by about 40 meV per Sc atom), fcc Ac and trigonal Te.", "Our list of phases has no other structure of this formula, so none was compared.", "Actinium has no stable isotope, so this crystal is radioactive.", "The gap in r²SCAN+rVV10 is typically 20 to 30% too narrow, by our tests.", "With spin–orbit coupling a gap in r²SCAN+rVV10 is usually too narrow, so it needn't be nearer the real one than the gap without."], "values": {"formation_energy_eV_per_atom": -1.481, "energy_above_hull_meV_per_atom": 49, "cohesive_energy_eV_per_atom": 4.02, "band_gap_eV": 1.37, "gap_is_direct": true, "least_direct_gap_eV": 1.37, "density_g_per_cm3": 5.27, "volume_Å3_per_atom": 32.6, "magnetic_order": "none", "formation_energy_with_spin_orbit_eV_per_atom": -1.474, "band_gap_with_spin_orbit_eV": 1.1, "least_direct_gap_with_spin_orbit_eV": 1.1, "dimensions_of_bonding": 3, "is_polar": false, "nearest_neighbours_Å": {"Sc–Te": 2.99, "Na–Te": 3.14, "Ac–Te": 3.27}, "neighbours": {"Na1": "6 Te at 3.14 Å [NaTe₆ octahedron, angles 83 to 97°]", "Na2": "6 Te (4 at 3.37 and 2 at 3.41 Å) [NaTe₆ octahedron, angles 84 to 96°]", "Sc": "6 Te (2 at 2.99 and 4 at 3.03 Å) [ScTe₆ octahedron, angles 85 to 95°]", "Ac": "6 Te at 3.27 Å [AcTe₆ octahedron, angles 84 to 96°]", "Te1": "2 Sc at 3.03 Å, 3 Na (1 at 3.14 and 2 at 3.37 Å) and 1 Ac at 3.27 Å", "Te2": "1 Sc at 2.99 Å, 3 Na (2 at 3.14 and 1 at 3.41 Å) and 2 Ac at 3.27 Å"}, "lowest_mixture_of_other_formulas": [{"formula": "NaAcTe2", "space_group": "R-3m", "share_of_atoms": 0.5, "formation_energy_eV_per_atom": -1.651, "structure_is_by_analogy": true}, {"formula": "NaScTe2", "space_group": "R-3m", "share_of_atoms": 0.5, "formation_energy_eV_per_atom": -1.409, "structure_is_by_analogy": true}], "energy_above_that_mixture_meV_per_atom": 49}, "structure": {"cell": {"a": 7.824, "b": 4.484, "c": 7.87, "beta": 109.18}, "sites": [["Na", "1a", 0, 0, 0], ["Na", "1e", 0.5, 0.5, 0], ["Sc", "1f", 0, 0.5, 0.5], ["Ac", "1g", 0.5, 0, 0.5], ["Te", "2m", 0.2187, 0, 0.729], ["Te", "2n", 0.2236, 0.5, 0.2559]], "relaxed_in": "r²SCAN+rVV10", "before_relaxation": {"source": "a calculated one from the Alexandria database", "space_group": "P2/m", "cell": {"a": 7.858, "b": 4.514, "c": 8.004, "beta": 109.03}, "sites": [["Na", "1a", 0, 0, 0], ["Na", "1e", 0.5, 0.5, 0], ["Sc", "1f", 0, 0.5, 0.5], ["Ac", "1g", 0.5, 0, 0.5], ["Te", "2m", 0.2174, 0, 0.7253], ["Te", "2n", 0.2246, 0.5, 0.2597]]}}, "notes_on_the_results": {"notes": ["Through its 6 Te, Na1 shares edges with 6 Na, 4 Sc and 2 Ac, and corners with 6 Ac. Through its 6 Te, Na2 shares edges with 6 Na, 2 Sc and 4 Ac, and corners with 6 Sc. Through its 6 Te, Sc shares edges with 6 Na, 2 Sc and 4 Ac, and corners with 6 Na. Through its 6 Te, Ac shares edges with 6 Na, 4 Sc and 2 Ac, and corners with 6 Na.", "No moments survive from a start with parallel spins.", "The band gap is direct, at Γ."]}, "run_times": {"relaxation_and_ground_state": ["The learned potential PET-MAD, first guess at the structure, which DFT may not use (8 atoms): 20 s on 4 vCPUs (AMD EPYC).", "r²SCAN+rVV10 single point, 3 runs (8 atoms): from 24 s (32 k-points) to 51 s (32 k-points, spin-polarised) on 4 vCPUs (Intel Xeon), summing to 1.9 min.", "r²SCAN+rVV10 relaxation (8 atoms, 32 k-points, 7 steps): 2.3 min on 4 vCPUs (Intel Xeon).", "r²SCAN+rVV10 single point with band energies (8 atoms, 32 k-points, bands at 94 k-points): 17 s on 16 vCPUs (Intel Xeon).", "r²SCAN+rVV10 single point with band energies (8 atoms, 32 k-points, bands at 31 k-points): 33 s on 4 vCPUs (Intel Xeon).", "r²SCAN+rVV10+SOC single point with band energies, 2 runs (8 atoms, 32 k-points): 48 s (bands at 12 k-points) and 5.5 min (with a search for the band edges over many further k-points) on 16 vCPUs (Intel Xeon).", "Together these used 2.1 vCPU-hours."]}}